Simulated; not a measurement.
{"series": "Permittivity and gap: anatase TiO₂ with 2 Mg for Ti in 12 formula units, made neutral, in the lowest arrangement found, stress-free", "what_changes": "what makes it neutral", "about": "These values are gathered from the members' own records, and the series may have further members that aren't given here. A pair of members is compared in the methods that have both. The methods disagree on it if two put it in opposite orders, each by more than any stated margin, and it's otherwise too close to tell if one is within that margin. Signs are counted likewise. A percentage is null where the mean size is within the margin. Agreement between methods doesn't show that they're right.", "quantities": [{"quantity": "1000 over the mean static permittivity", "methods_and_checks": ["DFT in VASP at 0 K, in small ordered cells, from structures that the learned potential PET-MAD proposed. Each functional has its own relaxations. A ferroelectric cell's permittivity is that of one frozen domain. So a dopant or strain that makes it more polar can lower it here, and yet raise it at room temperature, by bringing the Curie point nearer. No such permittivity has a check against measurements. Of the checks against measurements that bear on such cells, r²SCAN+rVV10 passed 1 and missed 3, as the members' records say. It missed the check of changes with doping and alloying. A doped cell is one arrangement in one shape of cell, either of which can decide the sign of a change."], "members": [{"member": "4 Sb for Ti", "note": "As the cell repeats, its added Mg and Sb atoms form endless sheets of sites under 4 Å apart.", "r²SCAN+rVV10": 46.6, "PBEsol": 42.2, "LDA": 49.2}, {"member": "4 Ta for Ti", "note": "As the cell repeats, its added Ta and Mg atoms form endless sheets of sites under 4 Å apart.", "r²SCAN+rVV10": 29.7, "PBEsol": 27.1, "LDA": 31.8}], "agreement": {"margin": 0.5, "all methods": {"on_each_member's_sign": {"agree": 2, "disagree": 0}, "on_each_pair's_order": {"agree": 1, "disagree": 0}}, "PBEsol against r²SCAN+rVV10": {"on_each_member's_sign": {"agree": 2, "disagree": 0}, "on_each_pair's_order": {"agree": 1, "disagree": 0}, "mean_difference": -3.5, "mean_absolute_difference_as_percent_of_the_mean_size": 9.2, "mean_absolute_difference_in_changes_between_members_as_percent_of_their_mean_size": 10.7}, "LDA against r²SCAN+rVV10": {"on_each_member's_sign": {"agree": 2, "disagree": 0}, "on_each_pair's_order": {"agree": 1, "disagree": 0}, "mean_difference": 2.35, "mean_absolute_difference_as_percent_of_the_mean_size": 6.2, "mean_absolute_difference_in_changes_between_members_as_percent_of_their_mean_size": 3.0}}}, {"quantity": "the permittivity between fields of ±1 MV/cm along the most polarisable axis", "methods_and_checks": ["DFT in VASP at 0 K, in small ordered cells, from structures that the learned potential PET-MAD proposed. Each functional has its own relaxations. Of the checks against measurements that bear on such cells, r²SCAN+rVV10 passed none and missed 1, as the members' records say. A doped cell is one arrangement in one shape of cell, either of which can decide the sign of a change."], "members": [{"member": "4 Sb for Ti", "note": "As the cell repeats, its added Mg and Sb atoms form endless sheets of sites under 4 Å apart.", "r²SCAN+rVV10": 30.8, "PBEsol": 35.2, "LDA": 28.0}, {"member": "4 Ta for Ti", "note": "As the cell repeats, its added Ta and Mg atoms form endless sheets of sites under 4 Å apart.", "r²SCAN+rVV10": 43.9, "PBEsol": 48.7, "LDA": 40.1}], "agreement": {"margin": 1.2, "all methods": {"on_each_member's_sign": {"agree": 2, "disagree": 0}, "on_each_pair's_order": {"agree": 1, "disagree": 0}}, "PBEsol against r²SCAN+rVV10": {"on_each_member's_sign": {"agree": 2, "disagree": 0}, "on_each_pair's_order": {"agree": 1, "disagree": 0}, "mean_difference": 4.6, "mean_absolute_difference_as_percent_of_the_mean_size": 12.3, "mean_absolute_difference_in_changes_between_members_as_percent_of_their_mean_size": 3.1}, "LDA against r²SCAN+rVV10": {"on_each_member's_sign": {"agree": 2, "disagree": 0}, "on_each_pair's_order": {"agree": 1, "disagree": 0}, "mean_difference": -3.3, "mean_absolute_difference_as_percent_of_the_mean_size": 8.8, "mean_absolute_difference_in_changes_between_members_as_percent_of_their_mean_size": 7.6}}}, {"quantity": "the gap, in eV", "methods_and_checks": ["DFT in VASP at 0 K, in small ordered cells, from structures that the learned potential PET-MAD proposed. Each functional has its own relaxations, but for the hybrids and any G₀W₀, which are on the r²SCAN+rVV10 structures. Of the checks against measurements that bear on such cells, HSE06 passed 1 and missed none, as the members' records say. A doped cell is one arrangement in one shape of cell, either of which can decide the sign of a change."], "members": [{"member": "4 Sb for Ti", "note": "As the cell repeats, its added Mg and Sb atoms form endless sheets of sites under 4 Å apart.", "r²SCAN+rVV10": 3.38, "PBEsol": 2.97, "LDA": 2.98, "HSE06": 4.64, "dielectric-dependent hybrid": 4.95}, {"member": "4 Ta for Ti", "note": "As the cell repeats, its added Ta and Mg atoms form endless sheets of sites under 4 Å apart.", "r²SCAN+rVV10": 3.05, "PBEsol": 2.65, "LDA": 2.65, "HSE06": 4.2, "dielectric-dependent hybrid": 4.32}], "agreement": {"margin": 0.02, "all methods": {"on_each_member's_sign": {"agree": 2, "disagree": 0}, "on_each_pair's_order": {"agree": 1, "disagree": 0}}, "PBEsol against r²SCAN+rVV10": {"on_each_member's_sign": {"agree": 2, "disagree": 0}, "on_each_pair's_order": {"agree": 1, "disagree": 0}, "mean_difference": -0.405, "mean_absolute_difference_as_percent_of_the_mean_size": 12.6, "mean_absolute_difference_in_changes_between_members_as_percent_of_their_mean_size": 3.0}, "LDA against r²SCAN+rVV10": {"on_each_member's_sign": {"agree": 2, "disagree": 0}, "on_each_pair's_order": {"agree": 1, "disagree": 0}, "mean_difference": -0.4, "mean_absolute_difference_as_percent_of_the_mean_size": 12.4, "mean_absolute_difference_in_changes_between_members_as_percent_of_their_mean_size": 0.0}, "HSE06 against r²SCAN+rVV10": {"on_each_member's_sign": {"agree": 2, "disagree": 0}, "on_each_pair's_order": {"agree": 1, "disagree": 0}, "mean_difference": 1.21, "mean_absolute_difference_as_percent_of_the_mean_size": 37.5, "mean_absolute_difference_in_changes_between_members_as_percent_of_their_mean_size": 33.3}, "dielectric-dependent hybrid against r²SCAN+rVV10": {"on_each_member's_sign": {"agree": 2, "disagree": 0}, "on_each_pair's_order": {"agree": 1, "disagree": 0}, "mean_difference": 1.42, "mean_absolute_difference_as_percent_of_the_mean_size": 44.2, "mean_absolute_difference_in_changes_between_members_as_percent_of_their_mean_size": 90.9}}}]}